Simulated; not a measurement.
{"formula": "Ac2(CN2)S2", "space_group": "C2/m", "property": "lattice thermal conductivity", "of": {"temperature_K": 300}, "method": {"name": "the phonons' Boltzmann equation with three-phonon, four-phonon and isotope scattering, and wave-like tunnelling between branches, on forces from r²SCAN", "program": "The DFT code, phono3py 4.13 and FourPhonon 1.3, with our own scripts for the force constants", "known_error": "In our test of r²SCAN near 300 K on 44 crystals that are bonded in three dimensions, it lay typically 13% above single crystals' measured values and 50% above polycrystals', and one in ten was off by a factor of 2."}, "notes": ["The crystal is taken as perfectly ordered, and any mixing of its elements on one kind of site, as in a solid solution, would usually lower the conductivity, and greatly if their masses differ widely.", "The conductivity is a mean over directions, for the perfect lattice as it is at 0 K, whether or not that survives to this temperature.", "The force constants were fitted to the forces in 206 randomly displaced supercells, with Born charges found by perturbation theory with r²SCAN.", "The strongest bonds set the cubic forces' share, which says little of a loosely held atom.", "The carriers' medians are weighted by the heat that each mode carries, and that of the free path needn't be the product of the other two. These medians follow whichever modes still carry the heat, so more scattering can raise them.", "Branches are counted from the lowest at each wavevector.", "The phonons' mesh has 1,638 wavevectors, and a listed mode's share of the heat is that of all its equivalent wavevectors together. The modes nearest Γ also stand for the longer waves that the mesh misses, so their shares, and those of the lowest frequencies, depend on the mesh.", "Tunnelling between branches is in the conductivity, and is left out of the shares of the heat and of the medians.", "Ac is taken as one isotope, and the defects that radioactive decay leaves in a real crystal, which lower its conductivity, are left out.", "Wavevectors q are in the reciprocal axes of the conventional cell.", "The vibrations are calculated without spin–orbit coupling, which can shift them with such heavy atoms.", "The remaining notes are on the crystal's structure and ground state.", "The gap in r²SCAN is typically 20 to 30% too narrow, by our tests."], "structure": {"cell": {"a": 9.623, "b": 4.473, "c": 7.314, "beta": 97.7}, "sites": [["Ac", "4i", 0.3204, 0, 0.2505], ["C", "2a", 0, 0, 0], ["N", "4i", 0.1158, 0, 0.9464], ["S", "4i", 0.3675, 0, 0.6627]], "relaxed_in": "r²SCAN", "starting_structure": "a calculated one from the Alexandria database"}, "values": {"conductivity_W_per_m_K": 6.7, "conductivity_by_axis_W_per_m_K": {"a": 7.6, "b": 6.3, "c": 6.3}, "isotopically_pure_conductivity_W_per_m_K": 6.7, "conductivity_in_100_nm_grains_W_per_m_K": 4.0, "conductivity_by_axis_within_one_100_nm_grain_W_per_m_K": {"a": 4.3, "b": 3.9, "c": 3.8}, "frequency_below_which_heat_is_carried_in_100_nm_grains_cm-1": {"50%": 60, "90%": 121}, "percent_of_heat_by_the_lowest_three_branches_in_100_nm_grains": 64, "lattice_thermal_diffusivity_mm2_per_s": 4.5, "isochoric_heat_capacity_MJ_per_m3_K": 1.49, "heat_carriers": {"median_free_path_nm": 53, "median_speed_km_per_s": 2.1, "median_lifetime_ps": 24, "percent_of_heat_capacity_that_carries_half_the_heat": 1.5}, "frequency_below_which_heat_is_carried_cm-1": {"50%": 46, "90%": 97}, "percent_of_heat_by_frequency_cm-1": {"0 to 20": 14, "20 to 40": 30, "40 to 60": 22, "60 to 80": 15, "80 to 100": 9, "100 to 120": 3, "120 to 140": 1, "140 to 160": 0, "160 to 180": 0, "180 to 200": 1, "over 200": 4}, "percent_of_heat_by_branch": {"1": 24, "2": 25, "3": 28, "4": 9, "5": 7, "6": 3, "7 to 21": 5}, "modes_that_carry_the_most_heat": [{"branch": 3, "at": "q = (1/7, 1/13, 0)", "equivalent_wavevectors": 4, "frequency_cm-1": 31, "speed_km_per_s": 4.1, "lifetime_ps": 78, "percent_of_heat": 2.1}, {"branch": 3, "at": "q = (1/7, 0, 0)", "equivalent_wavevectors": 2, "frequency_cm-1": 25, "speed_km_per_s": 4.9, "lifetime_ps": 93, "percent_of_heat": 1.9}, {"branch": 3, "at": "q = (0, 1/13, 0)", "equivalent_wavevectors": 2, "frequency_cm-1": 23, "speed_km_per_s": 4.0, "lifetime_ps": 110, "percent_of_heat": 1.7}, {"branch": 3, "at": "q = (1/7, 0, −1/9)", "equivalent_wavevectors": 2, "frequency_cm-1": 33, "speed_km_per_s": 4.9, "lifetime_ps": 82, "percent_of_heat": 1.6}, {"branch": 3, "at": "q = (0, 0, 1/9)", "equivalent_wavevectors": 2, "frequency_cm-1": 19, "speed_km_per_s": 3.7, "lifetime_ps": 130, "percent_of_heat": 1.5}, {"branch": 3, "at": "q = (0, 1/13, 1/9)", "equivalent_wavevectors": 4, "frequency_cm-1": 31, "speed_km_per_s": 4.0, "lifetime_ps": 53, "percent_of_heat": 1.4}, {"branch": 2, "at": "q = (0, 0, 1/9)", "equivalent_wavevectors": 2, "frequency_cm-1": 14, "speed_km_per_s": 2.8, "lifetime_ps": 210, "percent_of_heat": 1.4}, {"branch": 2, "at": "q = (1/7, 0, 0)", "equivalent_wavevectors": 2, "frequency_cm-1": 14, "speed_km_per_s": 2.7, "lifetime_ps": 220, "percent_of_heat": 1.3}], "heat_capacity_weighted_anharmonic_linewidth_percent_of_frequency": 1.7, "cubic_forces_at_classical_thermal_displacements_percent_of_harmonic": 16, "four_phonon_percent_of_heat_carrying_phonons_scattering": 6, "tunnelling_percent_of_conductivity": 2}, "ground_state": {"method": "r²SCAN", "program": "dft", "energy_above_hull_meV_per_atom": 0, "magnetic_order": "none"}, "notes_on_the_results": {"notes": ["The conductivity would be 1% lower in the relaxation-time approximation.", "Our own correction for the longest sound waves, which phono3py's mesh samples poorly, gives 10% of the conductivity.", "The grains' walls are taken to scatter every phonon. The conductivity in grains includes 0.13 W/(m K) of tunnelling, which was calculated again with the walls' scattering added to the modes' widths. The values by axis within one grain include tunnelling.", "No value is given without four-phonon scattering, since it came out over three times as high or unphysical, as can happen where a mode has almost no three-phonon decay on the mesh.", "By the fitted force constants, the lowest optical mode at Γ is 68 cm⁻¹, moving the atoms mostly along b, with 94% of its kinetic energy on Ac; and the lowest mode of the waves that double the cell, at q = (0, 0, 1/2), is 40 cm⁻¹, moving the atoms mostly along b, with 86% of its kinetic energy on Ac. A mode can be low because its atoms are heavy, so these shares needn't show which atom is held most loosely.", "A separate calculation of its harmonic spectrum, by frozen waves, found no imaginary mode at its own wavevectors."]}, "run_times": {"this_property": ["Drawing of randomly displaced supercells: 2 s on 4 vCPUs (AMD EPYC).", "r²SCAN single point, 208 runs: from 21 s (21 atoms, 6 k-points) to 1.7 min (35 atoms, 2×2×2 k-mesh) on 4 vCPUs (Intel Xeon), summing to 3.1 h.", "r²SCAN single point, 2 runs (35 atoms, 12 k-points): 12 to 14 s each on 16 vCPUs (AMD EPYC).", "r²SCAN DFPT permittivity and Born charges with their ground state (7 atoms, 64 k-points, 64-point k-mesh for the field's response in a reduced basis, 256-point k-mesh for the sum of the electric susceptibility): 2.0 min on 16 vCPUs (Intel Xeon).", "phono3py and FourPhonon, phonon Boltzmann transport with three-phonon scattering and randomly sampled four-phonon processes, after a fit of force constants to given forces (7 atoms, 1,638 three-phonon q-points): 4.8 min on 16 vCPUs (Intel Xeon).", "Together these used 14 vCPU-hours."]}}